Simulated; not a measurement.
{"formula": "CsOsRhP2", "space_group": "I-4m2", "property": "optical response and colour of a metal", "method": {"name": "r²SCAN", "program": "dft", "known_error": "In our tests on 21 metals, its reflectance near 633 nm missed the measured one by 4 percentage points in the median, but by 19 to 28 in copper, TiN and AuAl₂, and in an earlier test by 38 in VN."}, "notes": ["The spectrum is that of independent particles, without local fields or spin–orbit coupling. The free electrons' damping isn't calculated, but taken as 0.1 eV. The transitions between bands are smeared by 0.1 eV, and their lifetimes, which would smooth peaks and dips, are left out.", "A reflectance is a flat surface's at normal incidence, and the colour is that of its mirror reflection in daylight. They and ε are means over polarisations. The film is free-standing and has that mean ε, and the sunlight is AM1.5G. The sphere is far smaller than the wavelength, and a value for a range is a mean over photon energy.", "The lowest plasmon is taken as the first energy at which ε₁ rises through zero with an ε₂ under 2, or under 5 if that zero is sharp. The strongest peak of energy loss can lie far higher."], "structure": {"cell": {"a": 3.97, "c": 14.421}, "sites": [["Cs", "2a", 0, 0, 0], ["Os", "2c", 0, 0.5, 0.25], ["Rh", "2d", 0, 0.5, 0.75], ["P", "4e", 0, 0, 0.334]], "relaxed_in": "r²SCAN", "starting_structure": "a calculated one from the Open Quantum Materials Database"}, "values": {"unscreened_plasma_energy_of_free_electrons_eV": 2.62, "least_unscreened_plasma_energy_over_polarisations_eV": 0.76, "polarisation_of_plasmon_and_onset": "across c", "lowest_plasmon_eV": 0.8, "interband_onset_eV": null, "width_of_clear_window_above_plasmon_eV": 0.0, "reflectance_percent": {"450 nm": 40, "550 nm": 39, "633 nm": 40, "650 nm": 40}, "permittivity_at_633_nm": {"ε1": 11, "ε2": 12}, "interband_ε2": {"0.5 eV": 3.0, "0.75 eV": 0.98, "1 eV": 2.2, "1.25 eV": 4.1, "1.5 eV": 5.7, "2 eV": 12, "3 eV": 11, "5 eV": 5.0}, "colour_CIELAB": {"L*": 69, "a*": 1, "b*": -1, "C*": 2}, "sunlight_absorbed_by_an_opaque_piece_percent": 63, "daylight_through_a_10_nm_film_percent": 33, "width_of_hyperbolic_range_eV": 0.22, "absorption_of_a_small_sphere_in_water_um2_per_um3": {"400 to 700 nm": 13, "700 to 1350 nm": 2.9}, "mean_interband_ε2_from_800_to_2500_nm": 2.9}, "ground_state": {"method": "r²SCAN", "program": "dft", "energy_above_hull_meV_per_atom": 0, "magnetic_order": "none"}, "notes_on_the_results": {"notes": ["The free electrons' plasma energy is 2.62 eV (3.2 across c and 0.8 along c). The plasmon is given for light polarised across c, where the crystal conducts best. With the transitions between bands, the lowest plasmon lies at 0.80 eV, where that polarisation's ε₁ rises through zero and ε₂, with the free electrons' part, is 3.5. With such a loss a zero counts only if its width is under a fifth of its energy, and this one's width is 0.15 eV, which depends on the assumed damping. By axis, the lowest plasmons are: 0.80 eV across c and none under 8 eV (a zero at 0.18 eV is too damped) along c.", "Up to 8 eV, the mean ε₂ of the transitions between bands has local peaks of 15 at 2.6 eV and 5.9 at 6.8 eV. For light polarised across c, the ε₂ of the transitions between bands is already over 1 at 0.3 eV, the lowest energy that is looked at, so no onset is given. It is over 1 at the plasmon, so no clear window, in which it would stay under 1, opens there.", "At 633 nm, depending on the polarisation, it reflects 42% across c and 36% along c, a contrast of 6 points.", "Between 0.5 and 5 eV, a small sphere of it in water absorbs with its most prominent peak at 0.74 eV, where its cross-section for each volume is 14 μm² per μm³ and ε is −3.4 + 3.8i for the polarisation that absorbs most. By 5 eV that cross-section has risen further, to 47. The sphere's plasmon needs ε₁ near −3.5 and a small ε₂.", "From 0.51 eV to 0.73 eV the crystal is hyperbolic: ε₁ is negative for one polarisation and positive for another, and in both larger in size than ε₂. The loss matters least at 0.56 eV, where ε is −19 + 7.7i across c and 3.9 + 1.3i along c. Its lower end is set by the positive ε₁, and just beyond it ε is 2.3 + 2.9i along c. Its upper end is set by the negative ε₁, and just beyond it ε is −3.4 + 3.8i across c."]}, "run_times": {"this_property": ["r²SCAN single point with independent-particle optics (5 atoms, 512 k-points, 71 bands, k·p interpolation between the k-points): 56 s on 4 vCPUs (Intel Xeon)."]}}